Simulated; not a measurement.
{"step": "Si–H → bare Si + H on a nearby anion, in a cell of charge +1", "site": "a dangling bond on Si, backed by two O and one Si", "place": "0.9 Å into the amorphous SiO₂ from interface 1, Si(001) under SiO₂", "stack": "SiO₂ on Si(001) (model 2)", "series": ["H that leaves one passivated site, to end on a nearby anion (at H134, a dangling bond on Si, backed by two O and one Si) in a stack of SiO₂ on Si(001) (model 2), by the charge", "the step X–H → bare X + H on a nearby anion, in a cell of charge +1 (X is the site's own atom), at the dangling bonds in a stack of SiO₂ on Si(001) (model 2)"], "model": "The clean cell has 257 atoms and is 12.2 × 12.2 Å in the plane. It repeats 18 Å of Si and 12 Å of amorphous SiO₂, with no vacuum. In the plane the Si has r²SCAN's lattice constant (a = 5.444 Å). The film is one small, fully bonded network of about 2.2 g/cm³, which stands in for the glass. The channel's atoms with one, two and three bonds to O number 5, 4 and 3 at interface 1, and 3, 4 and 5 at interface 2. The cell is one of 48 networks that were annealed by switching bonds under a model of springs, with six H atoms on chosen sorts of site. The learned potential PET-MAD relaxed the lowest, and r²SCAN chose among eight for a low energy, a clean gap, a small field in the channel and a usual density. The cell was aged until 47 anneals and pushes with PET-MAD proposed nothing that r²SCAN put 0.01 eV lower. r²SCAN then relaxed its atoms and its period. A real interface has many local structures, and this is only one.", "method": "Plane-wave PAW DFT in our DFT code, with waves that fade out about a cutoff of 510 eV and end at 561, the one k-point (¼, ¼, ¼) and 0.01 eV of Gaussian smearing. A model of springs sketched routes for this step, with its possible partners and the sides from which they meet. A learned potential followed those, and proposed 4 routes. The meta-GGA r²SCAN took a single point at each one's top, and relaxed the ends of the lowest 2, with all atoms free in a fixed lattice. It ran a climbing-image nudged elastic band of five inner images on 1 of them. The screened hybrid HSE06 then relaxed that route's ends and band again. The values in the double range-separated hybrid HISS are single points on HSE06's structures. A charge's periodic images are removed by this study's own solution of Komsa and Pasquarello's model for layered dielectrics. A band edge is the bulk's in the same functional, lined up by the potential in its layer. Every functional's start, top and end were solved with a search for lower electronic states. This is one step at one site of one model, and another mechanism can be lower. The energies have no vibrations, tunnelling or temperature.", "known_errors": "Against 10 measured activation energies of H₂'s reaction with dangling bonds and of the H's loss, with zero-point terms, HSE06 was 0.35 eV off on average (16% of their size). That missed our marks, but beat predicting no change between like cases. The others' mean misses were: HISS 0.36 eV (17%), r²SCAN 0.39 eV (18%). At the Si and Ge of a channel, its barriers counted from H₂ in the gas were on average 0.33 eV too low (21%), and its energies to free an H atom 0.48 eV too high (18%). Some of the measured barriers count from H₂ dissolved in the oxide, which could move that first error by 0.1 eV (6%) either way. Those are all in Si, SiGe, SiC or SiO₂, and no other material's, passivant's or step's energy was checked. This stack's HSE06 barrier for holes from Si into amorphous SiO₂, as a mean over its interfaces, is 0.73 eV (16%) under the median of 4 laboratories' measurements. This stack's HSE06 barrier for electrons from the valence edge of Si into amorphous SiO₂, as a mean over its interfaces, is 0.51 eV (12%) under the median of 2 laboratories' measurements. In 162 cases drawn at random, a wider search from another seed found a top over 0.1 eV lower in r²SCAN for 11, by up to 1.05 eV (65% of its barrier). In 124 cases, VASP's r²SCAN barrier on the same structures differed by 0.01 eV on average (0.9%).", "notes": ["In HSE06, HISS and r²SCAN the start has a hole in the stack's own bands, or on atoms further from the site. Its energy then may depend on this thin cell, so no barrier or reaction energy uses it."], "conventions": "The reaction energy is the end's less the start's. Each is this route's own local minimum, with the reactants or the products side by side, and their lowest form can lie well under it. Atoms keep their numbers in the clean stack, but for added ones and the site's own H, which follow those, and z runs across the layers. Each near atom is given in one periodic image, so a bond may cross the cell's edge. An IAO charge is an atom's charge in our DFT code's intrinsic atomic orbitals. This thin cell's gap is wider than the bulk's, so it can hold a carrier on atoms that it would leave in a thick layer.", "bonds_in_HSE06": {"broken": ["Si133–H258"], "formed": ["O244–H258"]}, "reverse_barrier_eV": {"HSE06": 0.17, "HISS": 0.24, "r²SCAN": 0.08}, "eV over the neutral passivated site alone and a hole at the valence edge of Si": {"top": {"HSE06": 2.48, "HISS": 2.52, "r²SCAN": 2.66}, "end": {"HSE06": 2.3, "HISS": 2.27, "r²SCAN": 2.58}}, "paths": {"HSE06": {"distance_along_it_angstrom": [0.0, 0.38, 0.88, 1.3, 1.74, 2.14, 2.54], "uncorrected_energy_eV": [0.0, 0.02, 0.19, 0.62, 2.03, 1.85, 1.83], "lengths_angstrom": {"Si133–H258": [1.48, 1.47, 1.46, 1.48, 1.87, 2.26, 2.39], "O244–H258": [2.49, 2.4, 2.13, 1.81, 1.26, 1.02, 1.0]}}, "r²SCAN": {"distance_along_it_angstrom": [0.0, 0.4, 0.85, 1.31, 1.8, 2.07, 2.38], "uncorrected_energy_eV": [0.0, 0.03, 0.17, 0.72, 2.19, 2.09, 2.08], "lengths_angstrom": {"Si133–H258": [1.48, 1.48, 1.47, 1.52, 1.98, 2.28, 2.39], "O244–H258": [2.51, 2.39, 2.16, 1.76, 1.17, 1.03, 1.01]}}}, "hydrogen's_vibrations_in_r²SCAN": {"moving_atoms_with_all_others_held": ["H258"], "harmonic_modes_per_cm": {"start": [804, 837, 2188], "top": ["1660i", 873, 1285], "end": [615, 1188, 2705]}, "zero_point_energy_to_add_eV": {"barrier": {"H": -0.104, "D": -0.073}, "reverse_barrier": {"H": -0.146, "D": -0.103}, "reaction_energy": {"H": 0.042, "D": 0.03}}}, "electrons_in_HSE06": {"gap of Si, eV": 1.13, "start": {"iao_charges": {"H258": -0.15, "Si133": 1.18, "O244": -0.92}, "hirshfeld_spins": {"Si50": 0.01, "Si94": 0.01, "Si114": 0.01, "Si21": 0.01}}, "top": {"iao_charges": {"H258": 0.17, "Si133": 1.12, "O244": -0.8}, "hirshfeld_spins": {"Si133": 0.27, "H258": 0.16, "Si126": 0.13, "O244": 0.12}, "localised orbitals over the valence edge of Si": [{"eV": -0.28, "spin": "down", "filling": 0.0, "largest_shares": {"H258": 0.25, "Si133": 0.17, "Si126": 0.14, "O244": 0.09}}]}, "end": {"iao_charges": {"H258": 0.36, "Si133": 1.01, "O244": -0.76}, "hirshfeld_spins": {"Si133": 0.43, "Si126": 0.13, "H258": 0.1}, "localised orbitals over the valence edge of Si": [{"eV": 0.72, "spin": "down", "filling": 0.0, "largest_shares": {"Si133": 0.26, "H258": 0.17, "Si126": 0.14, "Si116": 0.05}}]}}, "ends_in_HSE06": {"start": [{"atom": "H258", "bonds_angstrom": {"Si133": 1.479}}, {"atom": "Si133", "bonds_angstrom": {"H258": 1.479, "O234": 1.635, "O215": 1.644, "Si126": 2.453}, "bond_angles_degrees": [102.5, 105.6, 107.0, 109.5, 114.8, 116.4]}, {"atom": "O244", "bonds_angstrom": {"Si140": 1.61, "Si146": 1.619}, "bond_angles_degrees": [145.5]}], "end": [{"atom": "H258", "bonds_angstrom": {"O244": 1.004}}, {"atom": "Si133", "bonds_angstrom": {"O234": 1.618, "O215": 1.635, "Si126": 2.474}, "bond_angles_degrees": [108.9, 116.7, 120.7]}, {"atom": "O244", "bonds_angstrom": {"H258": 1.004, "Si140": 1.734, "Si146": 1.788}, "bond_angles_degrees": [104.0, 114.4, 140.2]}]}, "near_atoms_in_HSE06_angstrom": {"start": {"H258": [-0.21, -1.0, 0.42], "O244": [-0.21, 1.48, 0.1], "Si133": [0.01, -1.82, -0.79], "Si146": [-1.26, 1.39, -1.12], "Si140": [0.85, 2.41, 0.88], "O215": [1.56, -2.37, -0.72], "Si126": [-0.53, -0.26, -2.6], "O234": [-1.01, -3.09, -0.64], "O220": [-2.74, 1.14, -0.52], "O200": [2.37, 2.0, 0.5], "O211": [2.67, -0.07, -1.0], "H141": [0.67, 2.28, 2.32], "Si153": [2.98, -1.59, -0.6], "O209": [-1.27, 2.8, -1.9], "Si157": [3.23, 1.42, -0.75], "O197": [-2.73, 1.46, 2.1], "O224": [0.64, 3.92, 0.36], "Si162": [-3.62, 1.03, 0.83], "Si9": [-1.88, -3.87, 0.5], "O246": [-0.95, -4.25, 1.78], "O256": [0.6, -3.58, -3.74]}, "top, those over 0.1 Å from the start": {"H258": [0.0, 0.0, 0.0], "O244": [-0.16, 1.25, 0.04], "Si133": [0.04, -1.67, -0.83], "Si146": [-1.32, 1.4, -1.22], "Si140": [0.9, 2.27, 0.89], "O215": [1.54, -2.26, -0.6], "Si126": [-0.57, -0.19, -2.74], "O234": [-1.04, -2.79, -0.42], "O200": [2.39, 1.82, 0.5], "O211": [2.83, -0.11, -1.13], "H141": [0.63, 2.07, 2.31], "O209": [-1.23, 2.87, -1.8], "O224": [0.63, 3.76, 0.37]}, "end, those over 0.1 Å from the start": {"H258": [0.01, 0.37, 0.26], "O244": [-0.16, 1.34, 0.1], "Si146": [-1.33, 1.36, -1.25], "Si126": [-0.54, -0.25, -2.71], "O234": [-1.03, -2.94, -0.5], "O209": [-1.23, 2.84, -1.82]}}, "run_times": ["r²SCAN relaxation in our DFT code (257 atoms): 65 s on 16 vCPUs (AMD EPYC).", "r²SCAN single point with a search for lower states in our DFT code, 4 runs (257 atoms): 113 to 602 s each on 16 vCPUs (AMD EPYC, Intel Xeon, Intel Xeon 6975P-C).", "sketches of the reaction's routes from a model of springs: 3 s on 2 vCPUs (Intel Xeon).", "searches for saddles and their ends with a learned potential, and not DFT (257 atoms): 53 s on one shared H100.", "r²SCAN single point in our DFT code, 4 runs (257 atoms): 72 to 182 s each on 16 vCPUs (AMD EPYC, Intel Xeon 6975P-C).", "r²SCAN relaxation of a reaction's end in our DFT code, 4 runs (257 atoms): 209 to 430 s each on 16 vCPUs (AMD EPYC, Intel Xeon, Intel Xeon 6975P-C).", "r²SCAN elastic band in our DFT code (257 atoms): 1,297 s on 32 vCPUs (AMD EPYC).", "HSE06 relaxation in our DFT code (257 atoms): 22 s on one H200.", "HSE06 single point with a search for lower states in our DFT code (257 atoms): 37 s on one H200.", "HSE06 relaxation of a reaction's end in our DFT code, 2 runs (257 atoms): 871 to 1,308 s each on 16 vCPUs (Intel Xeon, Intel Xeon 6975P-C).", "HSE06 elastic band in our DFT code (257 atoms): 5,203 s on 32 vCPUs (AMD EPYC).", "HSE06 single point with a search for lower states in our DFT code, 3 runs (257 atoms): 626 to 1,897 s each on 32 vCPUs (AMD EPYC, Intel Xeon).", "HISS single point with a search for lower states in our DFT code, 3 runs (257 atoms): 549 to 1,102 s each on 32 vCPUs (AMD EPYC, Intel Xeon).", "HISS single point with a search for lower states in our DFT code (257 atoms): 46 s on one H200.", "r²SCAN displacements of hydrogen in our DFT code, 3 runs (257 atoms): 325 to 610 s each on 16 vCPUs (AMD EPYC, AMD EPYC 9755, Intel Xeon 6975P-C)."]}